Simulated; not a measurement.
{"formula": "Zr12InSn3", "space_group": "P4/mmm", "property": "relaxed structure and formation energy", "method": {"name": "r²SCAN", "program": "dft", "known_error": "On alloys and other crystals with few anions or none in our tests, it missed measured formation enthalpies by 0.05 eV per atom and volumes by 1.5% on average. Its competing phases and elements may have used any of our builds. Put on one zero, their energies agreed within 0.13 meV per atom in nine of ten, but about one magnetic run in fifty ended in another state."}, "notes": ["A learned potential took the relaxation's first steps, and DFT finished it. No distortion of lower symmetry was looked for, except any that an order of spins or orbitals brings, so the crystal may be unstable against one.", "The values with spin–orbit coupling rest on a further run, with no atom moved. All the others leave it out.", "The hull is built from a list of measured and predicted phases of these elements, in the same method. Most of those were relaxed by a learned potential and then loosely by DFT, which in a few left the potential's cell as it was.", "In our tests the cohesive energies of 22 transition metals missed by 0.4 eV per atom on average, and a compound carries its elements' errors in proportion.", "The states at the Fermi level are averaged over about 0.1 eV.", "A label such as Zr1 counts that element's sites, in the structure's order.", "Our list of phases has no other structure of this formula, so none was compared.", "r²SCAN puts grey tin, the reference for Sn, about 0.1 eV per atom too far below white tin, the metal (against the real difference in Mehl et al., arXiv:2010.07168). So a metal's formation energy can be about 0.1 eV too high for each Sn atom, as our fit to measured intermetallics also finds, with a wide scatter. That changes its energy above the hull only where elemental Sn is a competing phase."], "values": {"formation_energy_eV_per_atom": -0.369, "energy_above_hull_meV_per_atom": 22, "cohesive_energy_eV_per_atom": 5.4, "band_gap_eV": 0.0, "states_at_fermi_level_per_eV_per_atom": 0.81, "unenhanced_sommerfeld_coefficient_mJ_per_K2_per_mol_of_atoms": 1.9, "density_g_per_cm3": 7.29, "volume_Å3_per_atom": 22.28, "magnetic_order": "none", "formation_energy_with_spin_orbit_eV_per_atom": -0.37, "band_gap_with_spin_orbit_eV": 0.0, "states_at_fermi_level_with_spin_orbit_per_eV_per_atom": 0.8, "dimensions_of_bonding": 3, "is_polar": false, "nearest_neighbours_Å": {"Zr–Sn": 3.14, "Zr–Zr": 3.14, "Zr–In": 3.16}, "neighbours": {"Zr1": "8 Zr at 3.16 Å and 4 In at 3.16 Å [cuboctahedron]", "Zr2, Zr3 and Zr5": "4 Sn at 3.14 to 3.17 Å and 8 Zr at 3.14 to 3.17 Å [cuboctahedron]", "Zr4": "8 Zr (2 at 3.14 and 6 at 3.16 Å), 2 In at 3.16 Å and 2 Sn at 3.16 Å [cuboctahedron]", "In": "12 Zr at 3.16 Å [cuboctahedron]", "Sn1 and Sn2": "12 Zr at 3.14 to 3.17 Å [cuboctahedron]"}, "lowest_mixture_of_other_formulas": [{"formula": "Zr5Sn3", "space_group": "P6_3/mcm", "share_of_atoms": 0.5, "formation_energy_eV_per_atom": -0.633, "structure_is_from": "the Materials Project"}, {"formula": "Zr3In", "space_group": "Pm-3m", "share_of_atoms": 0.25, "formation_energy_eV_per_atom": -0.298, "structure_is_from": "the Materials Project"}, {"formula": "Zr", "share_of_atoms": 0.25}], "energy_above_that_mixture_meV_per_atom": 22}, "structure": {"cell": {"a": 4.468, "c": 17.853}, "sites": [["Zr", "1a", 0, 0, 0], ["Zr", "1b", 0, 0, 0.5], ["Zr", "2g", 0, 0, 0.2489], ["Zr", "4i", 0, 0.5, 0.1251], ["Zr", "4i", 0, 0.5, 0.3743], ["In", "1c", 0.5, 0.5, 0], ["Sn", "1d", 0.5, 0.5, 0.5], ["Sn", "2h", 0.5, 0.5, 0.2505]], "relaxed_in": "r²SCAN", "before_relaxation": {"source": "a guess, made by putting other elements into another crystal's structure, and relaxing or resizing it with learned potentials", "space_group": "P4/mmm", "cell": {"a": 4.458, "c": 17.788}, "sites": [["Zr", "1a", 0, 0, 0], ["Zr", "1b", 0, 0, 0.5], ["Zr", "2g", 0, 0, 0.2507], ["Zr", "4i", 0, 0.5, 0.126], ["Zr", "4i", 0, 0.5, 0.3753], ["In", "1c", 0.5, 0.5, 0], ["Sn", "1d", 0.5, 0.5, 0.5], ["Sn", "2h", 0.5, 0.5, 0.2509]]}}, "notes_on_the_results": {"notes": ["The formation energy is relative to ω-Zr (lower in r²SCAN than its usual form), tetragonal In and grey Sn.", "The relaxed crystal is itself among the listed phases, one built by analogy with a form of Hf₁₂InSn₃.", "No lower state came from starting with parallel or opposed spins."]}, "run_times": {"relaxation_and_ground_state": ["The learned potential PET-MAD, first guess at the structure, which DFT may not use (16 atoms): 12 s on 4 vCPUs (AMD EPYC).", "r²SCAN single point, 10 runs (16 atoms): from 14 s (98 k-points, light settings) to 46 s (98 k-points, spin-polarised, light settings) on 4 vCPUs (AMD EPYC), summing to 4.6 min.", "r²SCAN single point, 2 runs (16 atoms): 14 s (98 k-points, spin-polarised, light settings) and 18 s (676 k-points) on 16 vCPUs (AMD EPYC).", "r²SCAN relaxation (16 atoms, 144 k-points, 5 steps): 11 s on 16 vCPUs (AMD EPYC).", "r²SCAN single point with band energies (16 atoms, 243 k-points, bands at 77 k-points): 16 s on 16 vCPUs (AMD EPYC).", "r²SCAN single point with density of states (16 atoms, 50 k-points, 400-point k-mesh for the density of states): 13 s on 16 vCPUs (AMD EPYC).", "r²SCAN+SOC single point with density of states (16 atoms, 50 k-points, 400-point k-mesh for the density of states): 36 s on 16 vCPUs (AMD EPYC).", "Together these used 48 vCPU-minutes."]}}